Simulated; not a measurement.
{"formula": "Rb3PaU2O9", "space_group": "P-3m1", "property": "refractive index and optical absorption", "method": {"name": "r²SCAN by independent particles, moved to HSE06's gap, without excitons, local fields, phonons or spin–orbit coupling", "program": "dft", "known_error": "We have no test on magnets, and in our tests on 54 other crystals with direct gaps over 1.2 eV, it missed the refractive index measured below the gap by 3% on average."}, "notes": ["Spin–orbit coupling, which is left out, splits a partly filled f shell, and may change the gap and this spectrum markedly.", "The onsets share the error of HSE06's gap. We have no test on such magnets, and in our tests on four magnetic dioxides of actinides HSE06 missed the measured gap by 0.3 eV on average.", "The remaining notes are on the crystal's structure and ground state.", "Few compounds of Pa have been made, so a missing competing phase is likelier than usual.", "A partly filled 5f shell has several states in r²SCAN, and a calculation can end in one that is up to 0.1 eV per atom above the lowest, with another gap and another ranking of the magnetic orders.", "The ground state's moments on uranium are the spins alone, without the orbital moments that spin–orbit coupling brings. The real moments on uranium, and their order, may be quite different, or they may vanish.", "r²SCAN puts the filled 5f levels of uranium too high and the empty ones too low, so the real gap may be much wider than r²SCAN's, as it was by 1.5 to 2 eV in our tests of three dioxides.", "With spin–orbit coupling a gap in r²SCAN is usually too narrow, so it needn't be nearer the real one than the gap without.", "r²SCAN can choose the wrong magnetic order, or give one to a crystal that really has none."], "values": {"refractive_index_at_long_wavelengths": 1.96, "electronic_permittivity": 3.84, "refractive_index_at_589_nm": 2.0, "birefringence_at_long_wavelengths": 0.0, "birefringence_at_589_nm": 0.0, "abbe_number": 37, "onset_of_direct_absorption_at_1_per_μm_eV": 5.8, "onset_above_band_gap_eV": 1.92, "onset_of_direct_absorption_at_10_per_μm_eV": 5.84, "direct_absorption_at_589_nm_per_μm": 0, "efficiency_of_an_ideal_solar_cell_0.5_μm_thick_by_direct_absorption_percent": 0.0}, "structure": {"cell": {"a": 6.149, "c": 7.532}, "sites": [["Rb", "1a", 0, 0, 0], ["Rb", "2d", "1/3", "2/3", 0.3323], ["Pa", "1b", 0, 0, 0.5], ["U", "2d", "1/3", "2/3", 0.8346], ["O", "3e", 0.5, 0, 0], ["O", "6i", 0.1676, 0.8324, 0.668]], "relaxed_in": "r²SCAN", "starting_structure": "a calculated one from the Alexandria database"}, "ground_state": {"method": "r²SCAN", "program": "dft", "energy_above_hull_meV_per_atom": 0, "magnetic_order": "antiferromagnetic"}, "notes_on_the_results": {"notes": ["Every transition is moved up by 2.12 eV, which makes the least direct gap 3.90 eV, as in HSE06. The band gap in HSE06 is 3.88 eV, and without phonons nothing is absorbed between the two.", "The transition across r²SCAN's least direct gap, at A, is forbidden or nearly so: its Kane energy 2|p|²/m is under 0.01 eV. The first transition at that point whose mean Kane energy is 1 eV or more lies 1.94 eV higher.", "Direct absorption that is under 1 per μm, but can still matter in a thick piece, begins at the least direct gap of 3.90 eV.", "The polarisations' onsets lie close together: their spread, from where one reaches 1 per μm to where all do, is 0.01 eV.", "Up to 11 eV, the mean ε₂, smoothed by 0.1 eV, has peaks of 4.2 at 6.3 eV, 7.4 at 8.1 eV and 4.4 at 9.5 eV.", "The shift exceeds the gap that it corrects, so the strength of the absorption near the edge is uncertain. Where that absorption is strong, the index is uncertain too, even at long wavelengths. In a magnet one shift for all transitions is crude, and those within an ion's own shell, which colour many such crystals, are missing. With Pa and uranium, spin–orbit coupling could lower the edge by anything from almost nothing to about 1.2 eV, and no value from this spectrum is corrected for that. If p, d or f levels of Pa and uranium form a band edge, spin–orbit coupling mixes them, which can brighten a weak or forbidden transition, though not one that parity forbids. r²SCAN misplaces the f levels of Pa and uranium, so the transitions from or to them are unreliable."]}, "run_times": {"this_property": ["HSE06 single point with band energies, 2 runs (15 atoms, 36 k-points, bands at 3 k-points, spin-polarised): 3.3 to 3.4 min each on 16 vCPUs (Intel Xeon).", "PBEsol+U single point, 2 runs (15 atoms, 18 k-points, spin-polarised): 23 to 25 s each on 4 vCPUs (Intel Xeon).", "PBEsol+U search for the lowest filling of the orbitals (15 atoms, 18 k-points, spin-polarised, light settings): 60 s on 4 vCPUs (Intel Xeon).", "r²SCAN single point with independent-particle optics, 2 runs (15 atoms, 144 k-points, spin-polarised): 2.8 min (1 k-point for the optics, 59 empty bands) and 87 min (87 empty bands, k·p interpolation between the k-points) on 4 vCPUs (Intel Xeon).", "Together these used 7.9 vCPU-hours."]}}